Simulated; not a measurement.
{"formula": "La3Au7Si4", "space_group": "C2/m", "property": "electric field gradients and quadrupole couplings", "method": {"name": "r²SCAN", "program": "dft", "known_error": "These runs use's own PAW data, which differ from the ground state's."}, "notes": ["The gradients are for atoms at rest. Vzz is the tensor's principal value of largest size. A coupling is the size of eQVzz/h, for the isotope's tabulated quadrupole moment Q (Stone, IAEA, INDC(NDS)-0833, 2021). A site's number counts its element's sites in the structure's order.", "Spin–orbit coupling is left out, which can move the gradients at and beside Au. In our tests it moved some heavy elements' by next to nothing, and Bi's in Bi₂Se₃ by over half."], "caution": "Some of these results are doubtful; see the notes after them.", "values": {"sites": {"La1": {"Vzz_1e21_V_per_m2": 6.41, "asymmetry": 0.62, "isotope": "139La", "quadrupole_coupling_size_MHz": 31.9, "highest_NQR_line_MHz": 6.57}, "La2": {"Vzz_1e21_V_per_m2": -4.35, "asymmetry": 0.59, "isotope": "139La", "quadrupole_coupling_size_MHz": 21.7, "highest_NQR_line_MHz": 4.47}, "Au1": {"Vzz_1e21_V_per_m2": -13.8, "asymmetry": 0.07, "Vzz_axis": "towards a neighbouring Si", "isotope": "197Au", "quadrupole_coupling_size_MHz": 183, "highest_NQR_line_MHz": 91.4}, "Au2": {"Vzz_1e21_V_per_m2": 17.6, "asymmetry": 0.57, "Vzz_axis": "at 73° to its shortest bond (to Si)", "isotope": "197Au", "quadrupole_coupling_size_MHz": 232, "highest_NQR_line_MHz": 122}, "Au3": {"Vzz_1e21_V_per_m2": -10.9, "asymmetry": 0.75, "Vzz_axis": "at 22° to its shortest bond (to Si)", "isotope": "197Au", "quadrupole_coupling_size_MHz": 144, "highest_NQR_line_MHz": 78.2}, "Au4": {"Vzz_1e21_V_per_m2": -10.2, "asymmetry": 0.99, "isotope": "197Au", "quadrupole_coupling_size_MHz": 134, "highest_NQR_line_MHz": 77.4}, "Si1": {"Vzz_1e21_V_per_m2": -4.16, "asymmetry": 0.86}, "Si2": {"Vzz_1e21_V_per_m2": 1.67, "asymmetry": 0.52}}}, "structure": {"cell": {"a": 16.512, "b": 4.399, "c": 9.649, "beta": 126.07}, "sites": [["La", "2a", 0, 0, 0], ["La", "4i", 0.3117, 0, 0.3073], ["Au", "2c", 0, 0, 0.5], ["Au", "4i", 0.1562, 0, 0.4125], ["Au", "4i", 0.3291, 0, 0.9696], ["Au", "4i", 0.489, 0, 0.7089], ["Si", "4i", 0.1244, 0, 0.8417], ["Si", "4i", 0.3341, 0, 0.7117]], "relaxed_in": "r²SCAN", "starting_structure": "a calculated one from the Alexandria database"}, "ground_state": {"method": "r²SCAN", "program": "dft", "energy_above_hull_meV_per_atom": 75, "magnetic_order": "none"}, "notes_on_the_results": {"notes": ["By Löwdin's projections in the DFT code, Au1's d orbitals hold 9.62 electrons, and dxy + dx²−y² − (dxz + dyz)/2 − dz² is +0.10, with z along the axis of Vzz; Au2's d orbitals hold 9.59 electrons, and dxy + dx²−y² − (dxz + dyz)/2 − dz² is −0.05, with z along the axis of Vzz; Au3's d orbitals hold 9.55 electrons, and dxy + dx²−y² − (dxz + dyz)/2 − dz² is +0.03, with z along the axis of Vzz. These counts move charge from anions to cations, so they compare only between sites with like neighbours, and to about 0.03 electron. A positive imbalance makes Vzz more positive, but uneven p orbitals, which aren't counted, often outweigh it.", "The gradient at Au1, Au2, Au3 and Au4 is less sure than the known error says. Those of linear gold(I) were 11 to 38% too small, and those of square-planar gold(III) up to 1.9 mm/s off, most of all where the measured one is near zero.", "At La1, La2, Si1 and Si2, a coarser mesh of k-points may change the gradient by up to a quarter, or by 0.04 × 10²¹ V/m² where it is small.", "Where the asymmetry is near 1, Vzz's sign and axis say little."]}, "run_times": {"this_property": ["r²SCAN single point with electric field gradients (14 atoms, 675 k-points): 88 s on 16 vCPUs (Intel Xeon).", "r²SCAN single point with electric field gradients on a coarser k-mesh as a check (14 atoms, 324 k-points): 98 s on 4 vCPUs (Intel Xeon).", "r²SCAN single point (14 atoms, 324 k-points): 41 s on 16 vCPUs (Intel Xeon).", "Together these used 41 vCPU-minutes."]}}